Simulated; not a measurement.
{"title": "A matched pair for the selective deposition of Mo: MoCl₅, with BuSH as the inhibitor, on Mo(110) and on nitrided HfO₂", "precursor": "MoCl₅ [molybdenum pentachloride]", "inhibitor": "BuSH [butanethiol]", "co-reactant": "H₂ [hydrogen]", "series": ["Selective deposition: MoCl₅ [molybdenum pentachloride], after BuSH [butanethiol], on two surfaces. The first is bare Mo(110), and the second is each member in turn"], "method": "Plane-wave PAW DFT, on periodic slabs. Learned potentials quenched any glass and proposed the poses and paths, and r²SCAN+rVV10 refined the lowest, so it gives the structures, bond lengths and charges. The other functionals' energies are single points on those structures, with hybrids only where the slab has a gap. A lower pose or path may exist, and only a few sorts of first reaction were searched. On a layer those were up to three sorts at what is left of the surface, and one attack on the inhibitor.", "known_errors": "Such calculations failed our test of whether they predict a measured selectivity. A kinetic rule, which we fixed beforehand, turned their energies into a call of growth on one surface, on the other, or with no selectivity. It was right for 22 of 50 published cases (44%), where always saying “no selectivity” is right for 25. Of the 25 selective cases it got 6 and had 3 backwards, and it called 9 of the other 25 selective. Where all the functionals agreed it was right for 19 of 38. On 24 further cases it got 11, as does that same guess. This tests the slabs, the energies and that rule together, and says nothing of any one energy's accuracy. The simpler comparisons of rates that are given here weren't tested themselves, and neither they nor the methods' agreement should be read as a forecast of whether or where a film grows. Each surface is one small, ideal patch, which is taken to stay as it is. A rate is that of the most reactive site that was found, however scarce, so a face with few such sites can seem as reactive as one with many. Steps, grain boundaries, dirt, later reactions, the precursor's decomposition in the gas and the growth of nuclei are left out, so a ratio of first steps' rates isn't a film's selectivity. This method's transition states missed our check against measurements: r²SCAN+rVV10 put 18 of 19, mostly of small molecules on silicon and metals, lower against the gas than experiments do, and was off by 0.38 eV on average (76% of their mean size, or 3.7 decades in a rate at 250 °C), and rev-vdW-DF2 by 0.30 eV (59%). A second check judged r²SCAN+rVV10's mean errors by pass marks that we fixed beforehand. Its measurements are mostly of small molecules, and its desorptions mostly of weakly bound ones, near 200 K. The 55 free-energy barriers to desorption from metals were 22% off, mostly too high, which passes, but is no better than guessing one value for all (rev-vdW-DF2 was 30% off, mostly too low, and misses). Without Au and Ag r²SCAN+rVV10's error is 32%, which would miss. The 31 on bare oxides and graphite were 18% off, which passes (rev-vdW-DF2 was 29% off, and misses). The 20 prefactors of desorption were 1.5 decades off, mostly too high, which only just passes, but is no better than guessing one value for all. The 16 free-energy barriers to a first reaction on metals were 26% off, mostly too low, which misses (rev-vdW-DF2 was 26% off, mostly too low, and misses). The 14 free-energy barriers to a layer's decomposition on metals were 51% off, mostly too high, which misses, and is no better than guessing one value for all (rev-vdW-DF2 was 50% off, and misses). The worst was four times too high, in a perfect layer that left its fragments no free site, and 3 more layers gave no value. The 10 chances that a precursor reacts at a collision were 4.2 decades off, too high in 8, which misses, and is no better than guessing one value for all (rev-vdW-DF2 was 4.0 decades off, too high in 8, and misses). About half of those references are our estimates from the dose that saturates a face, whereas the calculation is for its best site. The 12 chances that H₂ or CH₄ reacts at a collision with a metal were 1.6 decades off, too high in 12, which passes (rev-vdW-DF2 was 1.0 decades off, too high in 10, and passes). The 43 full layers' densities were 27% off, which misses. On metals the outcome was right for 42 of 43 molecules that react on heating, and 18 of 27 that leave whole, which misses. Another 5 of its slowest cases hadn't ended. No rate was checked for a precursor of Mo, Ru or Hf, on a native oxide, or for any precursor on a layer. The nitrided HfO₂ slab isn't in its lowest form. The values here count from the slab as it was prepared, unless they say otherwise. We didn't test whether a state has taken a lower form.", "definitions": "Energies are electronic ones, in eV, with no zero-point term. A binding energy, a top and a reaction energy count from the surface and the molecule apart, and are negative where they lie lower. A reaction's top is its highest saddle, or what stands in for one, and its products may lie higher still. Its barrier is that top above the whole molecule's bound state, as it's given. No barrier was searched between that state and the gas or a path's start, so the desorption barrier is taken as the binding's size. A reaction's values are those of the site where its path was followed, and its product may lie lower at another. A table of the fastest reaction's rates takes each method's own fastest at each temperature. But on a layer each reaction's way in from the gas was followed too, and gives the top where it's the harder step. A layer's loss counts from the intact layer, with any co-reactant apart. It's that of one of the better-held molecules, so a weaker one may go sooner, and the last ones later. A method that has no value for it is given r²SCAN+rVV10's in the fates. Those and the uptakes are a freshly dosed layer's, before any co-reactant. A star marks what is bound to the surface, and ·H a molecule or ligand that has taken up a hydrogen.", "rates": {"about": "Rates are by transition-state theory, from each named method's energies on r²SCAN+rVV10's structures, with a value for each temperature. The spread is the range of the methods' logarithms. rev-vdW-DF2 and optB88-vdW are close kin, so their agreement shows little. Gases are ideal, with their translation, rigid rotation, symmetry number and spin. Calculated vibrations are r²SCAN+rVV10's harmonic ones, of the whole molecule and of the surface's light atoms that it engages. A small imaginary one counts as real, and any under 50 cm⁻¹ is raised to that. Vibrations from the clean face are r²SCAN+rVV10's harmonic ones for the same sort of state without the inhibitor, so they leave out any entropy that crowding takes. Estimated vibrations come from a rule of ours, which turns a gas's rigid motions into soft vibrations and is fitted to calculated ones, so their prefactors are only typical ones. On 919 calculated states, most of them outside that fit, it misses the free energy's thermal part by 12% on average (about 13-fold in a rate at 280 °C), and by far more with bulky ligands, so it's shifted to match a like calculated state where there is one. Every site is taken to cover 0.2 nm², to match the calculated one, to ignore its neighbours and to trap each molecule that strikes it while it's empty. Desorption follows from that by detailed balance. “At once” marks a constant over kT/h, about 10¹³ s⁻¹, where this theory fails and no spread is given. A reaction's rate is how fast an unreacted site is converted for good, if that were its only reaction. A product can fall back until its by-product leaves, or until a further step uses it up, which is assumed to take a second. Only the time that a site spends unreacted is counted, unless a reaction's note says otherwise, so a rate can exceed that step's. A reaction with no barrier, whose product lies below the bound molecule, is taken straight from the gas, with no wait as that molecule, so its rate is an upper limit. A layer's group that leaves as a molecule counts as lost only once it's in the gas. An H atom that splits off an arriving molecule on a metal is assumed not to return. The rate includes the wait for a molecule, so it can't exceed the collisions, and methods that all reach that limit may still differ on the barrier. Tunnelling, other conformers and a weakly bound molecule's free gliding are left out, so the spread isn't the whole error. These are single steps on an ideal face, and not rates of growth.", "celsius": [250, 400, 550], "pressures_Pa": {"precursor": 10, "inhibitor": 100, "co-reactant": 100}}, "surfaces": {"Mo(110)": {"is": "bare Mo(110)", "work_function_eV": {"r²SCAN+rVV10": 4.74}}, "nitrided HfO₂": {"is": "aminated monoclinic HfO₂(001), with 3.8 bridging NH₂ and 3.8 bridging OH per nm²", "slab's_band_edges_from_the_vacuum_eV": {"r²SCAN+rVV10": {"highest_filled": -6.02, "lowest_empty": -1.75}, "HSE06-D3(BJ)": {"highest_filled": -6.7, "lowest_empty": -1.33}}}}, "precursor_on_the_clean_surfaces": {"Mo(110)": {"cell": "1.12 nm², 64 atoms before the gas, 3×3 k-points and 510 eV", "doubts": ["Some of these results are doubtful; see the notes after them."], "whole_molecule": {"held_by": "4 bonds between its Mo and the face's Mo and 8 bonds between its Cl and the face's Mo", "shortest_distances_Å": {"its Mo to the face's Mo": 2.58, "its Cl to the face's Mo": 2.41}, "its_most_stretched_bond": "Mo–Cl, by 16%", "bader_charge_of_the_bound_molecule_e": -1.8, "binding_energy_eV": {"r²SCAN+rVV10": -6.78, "rev-vdW-DF2": -6.31, "optB88-vdW": -6.23, "spread": "0.55 eV (8%)"}, "vibrations": "calculated", "desorption": {"log10_prefactor_per_second_at_400_C": 17.4, "log10_rate_constant_per_second": {"r²SCAN+rVV10": [-46.6, -32.3, -23.3], "rev-vdW-DF2": [-42.0, -28.8, -20.4], "optB88-vdW": [-41.3, -28.2, -19.9], "spread": [5.3, 3.4]}}}, "fastest_reaction_by_r²SCAN+rVV10_at_400_C": {"equation": "MoCl₅ → MoCl₄* + Cl*", "doubts": ["Some of these results are doubtful; see the notes after them."], "sort": "scission of its Mo–Cl bond", "bader_charge_of_the_gas's_atoms_at_its_end_e": -2.19, "reaction_energy_eV": {"r²SCAN+rVV10": -7.56, "rev-vdW-DF2": -6.98, "optB88-vdW": -6.85, "spread": "0.71 eV (9%)"}, "vibrations": "calculated", "notes_on_the_results": {"doubts": ["No barrier was found on the path to its product, so its rate is an upper limit."]}}, "notes_on_the_results": {"doubts": ["The search for poses also met a reacted state (MoCl₅ → MoCl₃* + Cl* + Cl*) at about -7.7 eV in r²SCAN+rVV10, below the bound molecule and every product on the surface that is given. No path to it is given, so the molecule may be held more firmly than these values and rates suggest."]}}, "nitrided HfO₂": {"cell": "1.06 nm², 128 atoms before the gas, 1×1 k-points and 540 eV", "doubts": ["Some of these results are doubtful; see the notes after them."], "whole_molecule": {"held_by": "1 bond between its Mo and the face's O, 2 bonds between its Cl and the face's Hf, 1 bond between its Mo and the face's N and 4 hydrogen bonds between its Cl and the face's H", "shortest_distances_Å": {"its Mo to the face's O": 1.94, "its Cl to the face's Hf": 2.65, "its Mo to the face's N": 2.3}, "its_most_stretched_bond": "Mo–Cl, by 22%", "bader_charge_of_the_bound_molecule_e": -0.4, "binding_energy_eV": {"r²SCAN+rVV10": -1.97, "rev-vdW-DF2": -1.54, "optB88-vdW": -1.75, "HSE06-D3(BJ)": -2.19, "spread": "0.65 eV (33%)"}, "vibrations": "calculated", "desorption": {"log10_prefactor_per_second_at_400_C": 18.4, "log10_rate_constant_per_second": {"r²SCAN+rVV10": [0.8, 4.7, 7.2], "rev-vdW-DF2": [4.9, 7.9, 9.8], "optB88-vdW": [2.9, 6.3, 8.5], "HSE06-D3(BJ)": [-1.3, 3.1, 5.9], "spread": [6.2, 4.8, 3.9]}}}, "fastest_reaction_by_r²SCAN+rVV10_at_400_C": {"equation": "O–H* + MoCl₅ → O–MoCl₄* + HCl", "sort": "exchange of its Cl with the face's O–H", "lengths_at_its_top_Å": {"O–H, parting": 1.85, "H–Cl, forming": 1.34, "Mo–O, forming": 1.89}, "reaction_energy_with_the_by_product_in_the_gas_eV": {"r²SCAN+rVV10": -1.07, "rev-vdW-DF2": -0.84, "optB88-vdW": -1.03, "HSE06-D3(BJ)": -1.27, "spread": "0.43 eV (40%)"}, "the_same_with_the_product_settled_to_a_lower_form_which_the_rates_do_not_use_eV": {"r²SCAN+rVV10": -1.25, "rev-vdW-DF2": -0.88, "optB88-vdW": -1.02, "HSE06-D3(BJ)": -1.52, "spread": "0.64 eV (51%)"}, "vibrations": "calculated and estimated", "log10_prefactor_per_second_at_400_C": 13.8}, "other_reactions": [{"equation": "MoCl₅ → MoCl₄* + Cl*", "no_result": "DFT followed it, but its top, its product or its rate was unsound, so its values are left out. As calculated it wasn't clearly faster than those that are given, though it might be."}, {"equation": "N–H* + MoCl₅ → N–MoCl₄* + HCl", "r²SCAN+rVV10": {"reaction_energy_with_the_by_product_in_the_gas_eV": -1.8}}], "notes_on_the_results": {"doubts": ["The bound molecule has a bond far longer than in the gas (Mo–Cl, by 22%), so it's only loosely called whole.", "D3's coefficients for Mo switch near these structures, by a step of about 0.11 eV for each such atom, so HSE06-D3(BJ)'s values are less sure."]}}}, "inhibitor_on_the_clean_surfaces": {"Mo(110)": {"cell": "1.12 nm², 64 atoms before the gas, 3×3 k-points and 510 eV", "whole_molecule": {"held_by": "2 bonds between its S and the face's Mo", "shortest_distances_Å": {"its S to the face's Mo": 2.42}, "bader_charge_of_the_bound_molecule_e": -0.24, "binding_energy_eV": {"r²SCAN+rVV10": -2.05, "rev-vdW-DF2": -1.85, "optB88-vdW": -1.84, "spread": "0.21 eV (10%)"}, "vibrations": "calculated", "desorption": {"log10_prefactor_per_second_at_400_C": 17.8, "log10_rate_constant_per_second": {"r²SCAN+rVV10": [-0.9, 5.9], "rev-vdW-DF2": [1.0, 4.8, 7.1], "optB88-vdW": [1.1, 4.9, 7.2]}}}, "fastest_reaction_by_r²SCAN+rVV10_at_400_C": {"equation": "BuSH → C₄H₉S* + H*", "sort": "a reaction in which its S–H bond parts", "lengths_at_its_top_Å": {"S–H, parting": 1.41}, "bader_charge_of_the_gas's_atoms_at_its_end_e": -1.1, "reaction_energy_eV": {"r²SCAN+rVV10": -3.77, "rev-vdW-DF2": -3.44, "optB88-vdW": -3.4, "spread": "0.37 eV (10%)"}, "vibrations": "calculated and estimated", "log10_prefactor_per_second_at_400_C": 12.4}, "other_reactions": [{"equation": "BuSH → SBu* + H*, by S–H scission", "r²SCAN+rVV10": {"reaction_energy_eV": -3.78}}, {"equation": "BuSH → C₄H₉S* + H*, by C–H scission", "r²SCAN+rVV10": {"reaction_energy_eV": -2.39}}]}, "nitrided HfO₂": {"cell": "1.06 nm², 128 atoms before the gas, 1×1 k-points and 540 eV", "whole_molecule": {"held_by": "1 bond between its S and the face's Hf and 1 hydrogen bond between its S and the face's H", "shortest_distances_Å": {"its S to the face's Hf": 2.99, "its S to the face's H": 2.44}, "bader_charge_of_the_bound_molecule_e": 0.04, "binding_energy_eV": {"r²SCAN+rVV10": -0.86, "rev-vdW-DF2": -0.69, "optB88-vdW": -0.87, "HSE06-D3(BJ)": -0.96, "ωB97M-V": -0.91, "spread": "0.27 eV (31%)"}, "vibrations": "calculated", "desorption": {"log10_prefactor_per_second_at_400_C": 17.5, "log10_rate_constant_per_second": {"r²SCAN+rVV10": [10.6, 12.2, 13.1], "rev-vdW-DF2": [12.2, "at once", "at once"], "optB88-vdW": [10.4, 12.0, 13.0], "HSE06-D3(BJ)": [9.6, 11.4, 12.5], "ωB97M-V": [10.1, 11.8, 12.8], "spread": [null, null]}}}, "fastest_reaction_by_r²SCAN+rVV10_at_400_C": {"equation": "NH₂* + BuSH → SBu* + NH₃", "sort": "condensation of its S–H with the face's N–H group", "lengths_at_its_top_Å": {"S–H, parting": 1.6, "H–N, forming": 1.38, "Hf–S, forming": 2.83}, "reaction_energy_with_the_by_product_in_the_gas_eV": {"r²SCAN+rVV10": -0.08, "rev-vdW-DF2": -0.01, "optB88-vdW": -0.13, "HSE06-D3(BJ)": -0.25, "ωB97M-V": -0.08, "spread": "0.24 eV"}, "the_same_with_the_product_settled_to_a_lower_form_which_the_rates_do_not_use_eV": {"r²SCAN+rVV10": -0.25, "rev-vdW-DF2": -0.19, "optB88-vdW": -0.29, "HSE06-D3(BJ)": -0.42, "ωB97M-V": -0.25, "spread": "0.23 eV (92%)"}, "desorption_barrier_of_the_by_product_eV": {"r²SCAN+rVV10": 0.56, "rev-vdW-DF2": 0.47, "optB88-vdW": 0.5, "HSE06-D3(BJ)": 0.52, "ωB97M-V": 0.54, "spread": "0.09 eV (16%)"}, "vibrations": "calculated", "log10_prefactor_per_second_at_400_C": 12.5}, "other_reactions": [{"equation": "BuSH → SBu* + H*, by S–H scission", "doubts": ["Some of these results are doubtful; see the notes after them."], "r²SCAN+rVV10": {"reaction_energy_eV": -0.81}, "notes_on_the_results": {"doubts": ["At 400 °C its product mostly falls back.", "Its reaction energy is that of a lower form of the product, to which no way was calculated."]}}]}}, "inhibitor_layers": {"Mo(110)": {"form": "a layer of C₄H₉S from BuSH, held by S–Mo bonds (BuSH → C₄H₉S* + ½ H₂)", "molecules_in_the_cell": 9, "molecules_per_nm2": 5.9, "height_Å": 7.8, "bonds_to_the_face": {"S–Mo": {"for_each_molecule": 3.0, "mean_Å": 2.52}}, "share_of_the_face_hidden_from_above": 1.0, "widest_opening_from_above_Å": 0.0, "widest_opening_with_one_missing_Å": 0.5, "energy_of_adding_the_first_eV": {"r²SCAN+rVV10": -3.02, "rev-vdW-DF2": -2.81, "optB88-vdW": -2.8, "spread": "0.22 eV (7%)"}, "loss_by_heat": {"equation": "C₄H₉S* → C₄H₉* + S*", "doubts": ["Some of these results are doubtful; see the notes after them."], "reaction_energy_eV": {"r²SCAN+rVV10": -0.21, "rev-vdW-DF2": -0.24, "optB88-vdW": -0.14, "spread": "0.10 eV (48%)"}, "vibrations": "calculated and estimated", "notes_on_the_results": {"doubts": ["By r²SCAN+rVV10 at 400 °C its product mostly falls back, so its rate of crossing is an upper limit on its decomposing by this path.", "In C₄H₉S* → C₄H₉* + S* nothing was followed to the gas. Its products were reached by no joined path, and may still lie far above their lowest places. So the molecule may decompose nearly as fast as it crosses that top.", "Its reaction energy is that of a lower form of the product, to which no way was calculated.", "The layer is crowded, in that its weakest molecule gains 0.7 eV less than a lone one in r²SCAN+rVV10. Any one molecule's loss can relieve that, so a fast loss may only thin the layer."]}}, "loss_by_H₂": {"equation": "C₄H₉S* + H₂ → BuSH + H*", "doubts": ["Some of these results are doubtful; see the notes after them."], "reaction_energy_with_the_by_product_in_the_gas_eV": {"r²SCAN+rVV10": 1.88, "rev-vdW-DF2": 1.78, "optB88-vdW": 2.0, "spread": "0.22 eV (12%)"}, "vibrations": "calculated", "log10_rate_per_molecule_per_second": {"r²SCAN+rVV10": [-10.2, -4.6, -2.1], "rev-vdW-DF2": [-7.8, -3.8, -1.6], "optB88-vdW": [-9.7, -5.4, -2.9], "spread": [2.4, 1.6, 1.3]}, "notes_on_the_results": {"doubts": ["Its saddle is that of one stage of the reaction, and wasn't joined to the reactants and the product, so a higher one may lie on the way.", "The saddle relaxes back to a split H₂, whose energy is known only in r²SCAN+rVV10. The other methods' rates shift that by their median difference in 35 like losses on this face.", "This is of H₂'s binding. No bound state of the whole molecule was found.", "The layer is crowded, in that its weakest molecule gains 0.7 eV less than a lone one in r²SCAN+rVV10. Any one molecule's loss can relieve that, so a fast loss may only thin the layer."]}}}, "nitrided HfO₂": {"form": "a layer of C₄H₉S from BuSH, held by S–Hf bonds, in place of some of the face's NH₂ (BuSH + NH₂* → C₄H₉S* + NH₃)", "molecules_in_the_cell": 4, "molecules_per_nm2": 3.8, "height_Å": 5.0, "bonds_to_the_face": {"S–Hf": {"for_each_molecule": 2.0, "mean_Å": 2.69}}, "share_of_the_face_hidden_from_above": 0.94, "widest_opening_from_above_Å": 0.5, "widest_opening_with_one_missing_Å": 3.0, "face's_protons_left_in_the_cell": {"O–H": 4}, "energy_of_adding_the_first_eV": {"r²SCAN+rVV10": -0.26, "rev-vdW-DF2": -0.2, "optB88-vdW": -0.31, "HSE06-D3(BJ)": -0.44, "ωB97M-V": -0.27, "spread": "0.24 eV (92%)"}, "loss_by_heat": {"equation": "C₄H₉S* + H* → BuSH", "reaction_energy_with_the_by_product_in_the_gas_eV": {"r²SCAN+rVV10": 1.84, "rev-vdW-DF2": 1.53, "optB88-vdW": 1.7, "HSE06-D3(BJ)": 2.06, "ωB97M-V": 1.98, "spread": "0.53 eV (29%)"}, "vibrations": "calculated", "notes_on_the_results": {"doubts": ["A path with a saddle 0.20 eV lower was passed over, for its poorer product or its other stages."]}}}}, "precursor_on_a_full_layer": {"Mo(110)": {"note": "These take the layer as given, though r²SCAN+rVV10 doesn't show it to stay at 250 or 400 or 550 °C.", "doubts": ["Some of these results are doubtful; see the notes after them."], "whole_molecule": {"held_by": "the charge that it has traded with the surface, with no bond or hydrogen bond, going by distances", "shortest_distances_Å": {"its Mo to an inhibitor's H": 2.75}, "height_of_its_Mo_above_the_undisturbed_layer's_highest_heavy_atom_Å": 2.9, "bader_charge_of_the_bound_molecule_e": -0.74, "binding_energy_eV": {"r²SCAN+rVV10": -1.75, "rev-vdW-DF2": -1.33, "optB88-vdW": -1.53, "spread": "0.42 eV (24%)"}, "vibrations": "estimated", "desorption": {"log10_prefactor_per_second_at_400_C": 16.8, "log10_rate_constant_per_second": {"r²SCAN+rVV10": [1.4, 4.8, 7.0], "rev-vdW-DF2": [5.4, 8.0, 9.6], "optB88-vdW": [3.5, 6.5, 8.4], "spread": [4.0, 3.2]}}}, "notes_on_the_results": {"doubts": ["The whole precursor binds more strongly once it has entered between the inhibitors, which is listed as a reaction.", "The bound precursor is partly or wholly an ion, with no bond to the face or the layer. Such ions repel, so this binding holds only for about one to a cell, and doesn't show that they would fill the sites. No hybrid checked that transfer of charge, which semilocal functionals tend to overstate."]}}, "nitrided HfO₂": {"note": "These take the layer as given, though r²SCAN+rVV10 doesn't show it to stay at 250 or 400 or 550 °C.", "cell": "1.06 nm², with 172 atoms in the slab and its layer, 1×1 k-points and a cutoff of 540 eV", "not_searched": ["The layer leaves no site for exchange of its Cl with the face's N–H.", "The clean face's reaction MoCl₅ → MoCl₄* + Cl* wasn't searched here."], "whole_molecule": {"held_by": "no bond or hydrogen bond, going by distances", "shortest_distances_Å": {"its Cl to an inhibitor's H": 2.87}, "height_of_its_Mo_above_the_undisturbed_layer's_highest_heavy_atom_Å": 2.5, "bader_charge_of_the_bound_molecule_e": -0.01, "binding_energy_eV": {"r²SCAN+rVV10": -0.46, "rev-vdW-DF2": -0.4, "optB88-vdW": -0.6, "HSE06-D3(BJ)": -0.55, "spread": "0.20 eV (43%)"}, "vibrations": "estimated", "desorption": {"log10_rate_constant_per_second": {"r²SCAN+rVV10": ["at once", "at once", "at once"], "rev-vdW-DF2": ["at once", "at once", "at once"], "optB88-vdW": [12.1, 13.1, "at once"], "HSE06-D3(BJ)": [12.6, "at once", "at once"]}}}}}, "precursor_on_a_layer_with_one_molecule_missing": {"Mo(110)": {"note": "These take the layer as given, though r²SCAN+rVV10 doesn't show it to stay at 250 or 400 or 550 °C.", "doubts": ["Some of these results are doubtful; see the notes after them."], "not_searched": ["The products of scission of its Mo–Cl bond didn't keep their bonds as DFT relaxed them."], "whole_molecule": {"held_by": "the charge that it has traded with the surface, with no bond or hydrogen bond, going by distances", "shortest_distances_Å": {"its Cl to an inhibitor's H": 2.59}, "height_of_its_Mo_above_the_undisturbed_layer's_highest_heavy_atom_Å": 1.5, "bader_charge_of_the_bound_molecule_e": -0.89, "binding_energy_eV": {"r²SCAN+rVV10": -2.23, "rev-vdW-DF2": -1.7, "optB88-vdW": -1.92, "spread": "0.53 eV (24%)"}, "vibrations": "estimated", "desorption": {"log10_prefactor_per_second_at_400_C": 16.8, "log10_rate_constant_per_second": {"r²SCAN+rVV10": [1.2], "rev-vdW-DF2": [1.8, 5.2, 7.3], "optB88-vdW": [-0.2, 3.6, 6.0]}}}, "fastest_reaction_by_r²SCAN+rVV10_at_400_C": {"doubts": ["Some of these results are doubtful; see the notes after them."], "sort": "an attack at the S that anchors the inhibitor, with a ligand going to the face's Mo", "reaction_energy_eV": {"r²SCAN+rVV10": -4.33, "rev-vdW-DF2": -4.27, "optB88-vdW": -4.29, "spread": "0.06 eV (1%)"}, "vibrations": "estimated", "log10_prefactor_per_second_at_400_C": 12.2, "notes_on_the_results": {"doubts": ["A constrained structure stands in for its transition state, so its rate is rough.", "Its top is a structure with the whole precursor held where its way in between the inhibitors was hardest in the learned potential. That top, and so the barrier, are those of getting in between the inhibitors, and not of the change in bonds.", "The surface without what leaves was built afresh from the undisturbed layer, which gave a lower form than the search's own. No path to that form was searched.", "Other bonds changed too, or an inhibitor was pushed up, and the energies include that."]}}, "notes_on_the_results": {"doubts": ["The whole precursor binds more strongly once it has entered between the inhibitors, which is listed as a reaction.", "The bound precursor is partly or wholly an ion, with no bond to the face or the layer. Such ions repel, so this binding holds only for about one to a cell, and doesn't show that they would fill the sites. No hybrid checked that transfer of charge, which semilocal functionals tend to overstate."]}}, "nitrided HfO₂": {"note": "These take the layer as given, though r²SCAN+rVV10 doesn't show it to stay at 250 or 400 or 550 °C.", "cell": "1.06 nm², with 161 atoms in the slab and its layer, 1×1 k-points and a cutoff of 540 eV", "doubts": ["Some of these results are doubtful; see the notes after them."], "not_searched": ["The clean face's reaction MoCl₅ → MoCl₄* + Cl* wasn't searched here."], "whole_molecule": {"held_by": "bonding of its Mo to an inhibitor's S and hydrogen bonding of its Cl to the face's H", "shortest_distances_Å": {"its Cl to the face's H": 2.26, "its Mo to an inhibitor's S": 2.51}, "height_of_its_Mo_above_the_undisturbed_layer's_highest_heavy_atom_Å": -1.4, "bader_charge_of_the_bound_molecule_e": -0.4, "binding_energy_eV": {"r²SCAN+rVV10": -1.3, "rev-vdW-DF2": -1.1, "optB88-vdW": -1.45, "HSE06-D3(BJ)": -1.5, "spread": "0.40 eV (31%)"}, "vibrations": "estimated", "desorption": {"log10_prefactor_per_second_at_400_C": 17.7, "log10_rate_constant_per_second": {"r²SCAN+rVV10": [6.7, 9.2, 10.7], "rev-vdW-DF2": [8.6, 10.7, 11.9], "optB88-vdW": [5.3, 8.1, 9.8], "HSE06-D3(BJ)": [4.7, 7.7, 9.5], "spread": [3.9, 3.0, 2.4]}}}, "fastest_reaction_by_r²SCAN+rVV10_at_400_C": {"equation": "[C₄H₉S]* + MoCl₅ → Cl* + [C₄H₉S]MoCl₄, where the inhibitor's group is in square brackets", "doubts": ["Some of these results are doubtful; see the notes after them."], "sort": "an attack at the S that anchors the inhibitor, with a ligand going to the face's Hf", "lengths_at_its_top_Å": {"Mo–Cl, parting": 3.09, "Mo–S, forming": 2.35, "Cl–Hf, forming": 3.21}, "reaction_energy_with_the_by_product_in_the_gas_eV": {"r²SCAN+rVV10": -0.53, "rev-vdW-DF2": -0.52, "optB88-vdW": -0.38, "HSE06-D3(BJ)": -0.4, "spread": "0.15 eV (28%)"}, "vibrations": "estimated", "log10_prefactor_per_second_at_400_C": 13.6, "notes_on_the_results": {"doubts": ["Its saddle is so flat that the precursor's and the reacting atoms' vibrations show no unstable mode, so it may be only a shoulder.", "The surface without what leaves was built afresh from the undisturbed layer, which gave a lower form than the search's own. No path to that form was searched.", "Other bonds changed too, or an inhibitor was pushed up, and the energies include that."]}}, "other_reactions": [{"equation": "N–H* + MoCl₅ → N–MoCl₄* + HCl", "doubts": ["Some of these results are doubtful; see the notes after them."], "r²SCAN+rVV10": {"reaction_energy_with_the_by_product_in_the_gas_eV": -1.41}, "notes_on_the_results": {"doubts": ["Other bonds changed too, or an inhibitor was pushed up, and the energies include that."]}}], "notes_on_the_results": {"doubts": ["D3's coefficients for Mo switch near these structures, by a step of about 0.11 eV for each such atom, so HSE06-D3(BJ)'s values are less sure."]}}}, "comparison": {"about": "These are calculated steps on ideal slabs, and no forecast of whether or where a film grows, even where the methods agree. A rule that we built on such steps called 22 of 50 published cases of selective deposition rightly (44%), where always saying “no selectivity” gets 25. What follows comes from the same states as the rates above. The precursor's uptake is how often an empty site gains it for at least a second. Where the bound molecule stays that long, every collision is assumed to count, less any that a calculated saddle before that state turns back. Otherwise it's the collisions times the chance of its likeliest reaction that leaves its central atom there. It has a range where a product can fall back or carry that atom off, or where the whole molecule, if it ignored its neighbours, would fill most sites but leaves within a second, as the further step that uses that state up takes a second or no time. Where r²SCAN+rVV10 has a by-product leave within that second, its calculated exit is the further step, and gives no range. By our own criterion the inhibitor stays where a lone molecule takes the layer's form within 100 s at 100 Pa, and then can't return to the gas within a second. A form that loses an H to a metal, or an acidic one to a bare metallic nitride's N or a metal's adsorbed O (whose hop to the metal is assumed), stays instead unless it's over 0.2 eV uphill in free energy, with that H adsorbed or gone as H₂ at 0.1 Pa, and always where we lack the H's energy. The layer is then taken to be complete, unless heat removes one of its molecules, or takes one over the top of a scission on a metal (other than a β hydrogen's), within a second, which may only thin it, and the precursor then has no rate. Nor has it where a form that wouldn't last crosses such a top, or loses one of two fragments other than H, sooner than it returns to the gas. Otherwise, where no form stays the surface is taken to be clean, though a few molecules may still break there, and where only another form does, whose layer wasn't calculated, the precursor has no rate. A layer is full by our own cut-off on what a further molecule gains, and a missing molecule's site is as it was before the inhibitor came. Further bonds, cross-links and reactions of a molecule's leftover ligands are left out, and only a few sorts of loss were searched. A form that has given off a by-product is assumed not to return, though on a hydroxylated oxide it might, by taking a neighbouring OH's proton.", "the_inhibitor's_fate": {"Mo(110)": {"r²SCAN+rVV10": ["thins or decomposes", "thins or decomposes", "thins or decomposes"], "rev-vdW-DF2": ["thins or decomposes", "thins or decomposes", "thins or decomposes"], "optB88-vdW": ["thins or decomposes", "thins or decomposes", "thins or decomposes"]}, "nitrided HfO₂": {"r²SCAN+rVV10": ["thins or decomposes", "thins or decomposes", "thins or decomposes"], "rev-vdW-DF2": ["thins or decomposes", "thins or decomposes", "thins or decomposes"], "optB88-vdW": ["thins or decomposes", "thins or decomposes", "thins or decomposes"], "HSE06-D3(BJ)": ["thins or decomposes", "thins or decomposes", "thins or decomposes"], "ωB97M-V": ["thins or decomposes", "thins or decomposes", "thins or decomposes"]}}, "log10_of_the_precursor's_uptake_on_Mo(110)_over_that_on_nitrided HfO₂": {"without the inhibitor": {"r²SCAN+rVV10": [0.0, 0.0, 0.0], "rev-vdW-DF2": [0.0, 0.0, 0.1], "optB88-vdW": [0.0, 0.0, 0.0], "spread": [0.0, 0.0, 0.1]}}, "at_400_C": {"without the inhibitor": "By r²SCAN+rVV10, on Mo(110) the precursor binds by 6.8 eV and stays, and is assumed to be taken up at every collision, which is an upper limit, as any barrier on its way in is left out. On nitrided HfO₂ the precursor is taken up by reacting (O–H* + MoCl₅ → O–MoCl₄* + HCl), at about 10^4 s⁻¹. Its calculated uptake is within tenfold on the two by all 3 methods. It's over 1 s⁻¹ on both by all 3 methods."}}}